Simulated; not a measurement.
{"formula": "Ba8Sr2In", "space_group": "P-1", "property": "altermagnetism and spin splitting", "method": {"name": "r²SCAN", "program": "dft", "known_error": "Its classing of a given order agreed with a second analysis for all 137 antiferromagnets in our tests, so it is as sure as the calculated order and structure."}, "notes": ["These values belong to the calculated collinear order, which may well not be the real one, and another order would have others."], "caution": "The crystal's structure or ground state is in some doubt; see the notes after the results.", "values": {"is_altermagnet": false, "largest_spin_moment_within_a_sphere_μB": 0.17}, "structure": {"cell": {"a": 6.796, "b": 7.906, "c": 12.429, "alpha": 85.34, "beta": 74.61, "gamma": 89.62}, "sites": [["Ba", "2i", 0.0897, 0.6274, 0.8528], ["Ba", "2i", 0.1541, 0.1409, 0.7022], ["Ba", "2i", 0.331, 0.2015, 0.3154], ["Ba", "2i", 0.4584, 0.7683, 0.0822], ["Sr", "2i", 0.2566, 0.6667, 0.4834], ["In", "1a", 0, 0, 0]], "relaxed_in": "r²SCAN", "starting_structure": "a calculated one from the Alexandria database"}, "ground_state": {"method": "r²SCAN", "program": "dft", "energy_above_hull_meV_per_atom": 41, "magnetic_order": "antiferromagnetic"}, "notes_on_the_results": {"notes": ["In the calculated order, spins are opposed in all of the Ba1–In pairs at 3.56 Å and in all of the Ba2–In pairs at 3.65 Å. An element's sites are numbered as they come in the structure. The real crystal's pattern can be another.", "It isn't an altermagnet, since a translation takes one spin's atoms to the other's, which makes the two spins' bands the same at every k-point. None of the orders that were searched is one.", "The remaining notes are on the crystal's structure and ground state.", "The crystal's relaxation began in space group C2/m with 11 atoms in the primitive cell, and didn't keep that symmetry.", "DFT often gives a metal weak moments that the real one lacks, so this one's may not be real."]}}